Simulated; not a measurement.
{"formula": "La2CoFeO6", "space_group": "R-3", "property": "effective masses", "method": {"name": "r²SCAN+U without spin–orbit coupling or phonons, as the bare bands' conductivity masses, averaged over each edge's carriers at 300 K", "program": "The DFT code and BoltzTraP2 26.3.1", "known_error": "We have no test on magnets, whose masses depend strongly on the functional and the U."}, "notes": ["A carrier's mass is the harmonic mean over directions.", "The distance to the next band is the least at one k-point, among the states within 0.1 eV of the edge.", "A density-of-states mass is that of one band with both spins which would hold as many carriers.", "The moments are held in their order, which a real crystal may have lost at 300 K. Another order, even of nearly the same energy, can halve or double a heavy mass.", "These masses can depend strongly on the U, and with the same U two codes differed by a quarter in one of our tests. Real carriers in such a crystal may hop as small polarons, which are left out.", "Coordinates of k are in the reciprocal axes of the conventional cell.", "The remaining notes are on the crystal's structure and ground state.", "In our tests on oxides, the gap in r²SCAN with a U missed measured ones by 0.5 eV on average, and was about as often too wide as too narrow.", "r²SCAN+U can choose the wrong magnetic order, or give one to a crystal that really has none."], "caution": "Some of these results are doubtful; see the notes after them.", "structure": {"cell": {"a": 5.506, "c": 13.234}, "sites": [["La", "6c", 0, 0, 0.2491], ["Co", "3a", 0, 0, 0], ["Fe", "3b", 0, 0, 0.5], ["O", "18f", 0.0061, 0.4447, 0.7491]], "relaxed_in": "r²SCAN+U (U = 2.3 eV on Co and 2.5 eV on Fe)", "starting_structure": "a calculated one from the Open Quantum Materials Database"}, "values": {"electron_mass_mₑ": 1.3, "electron_masses_by_direction_mₑ": {"in the ab plane": 1.3, "along c": 1.3}, "electron_density_of_states_mass_mₑ": 2.6, "effective_density_of_conduction_states_at_300_K_per_cm3": 1e+20, "conduction_bottom_at": "Γ", "distance_to_the_next_conduction_band_of_its_spin_eV": 0.0, "distance_to_the_conduction_bottom_of_the_other_spin_eV": 0.24, "hole_mass_mₑ": 1.0, "hole_masses_by_direction_mₑ": {"in the ab plane": 1.0, "along c": 1.0}, "hole_density_of_states_mass_mₑ": 2.6, "effective_density_of_valence_states_at_300_K_per_cm3": 1.1e+20, "valence_top_at": "zone-boundary point k = (0.5, 0, 0.5)", "distance_to_the_next_valence_band_of_its_spin_eV": 0.04, "distance_to_the_valence_top_of_the_other_spin_eV": 0.31}, "ground_state": {"method": "r²SCAN+U", "program": "dft", "energy_above_hull_meV_per_atom": 0, "magnetic_order": "ferromagnetic"}, "notes_on_the_results": {"notes": ["Two bands of one spin meet at the conduction bottom."]}, "run_times": {"this_property": ["r²SCAN+U single point with band energies, 5 runs (10 atoms, 392 k-points, spin-polarised): from 27 s (bands at 260 k-points) to 29 s (bands at 320 k-points) on 16 vCPUs (AMD EPYC), summing to 2.3 min.", "BoltzTraP2, band interpolation and Boltzmann transport (10 atoms, 8 bands, 803 irreducible k-points): 26 s on 4 vCPUs (AMD EPYC).", "Together these used 39 vCPU-minutes."]}}